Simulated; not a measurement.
{"formula": "Zr3Co2Ru", "space_group": "P4/mmm", "property": "relaxed structure and formation energy", "method": {"name": "r²SCAN", "program": "dft", "known_error": "On magnetic metals in our tests, it missed measured formation enthalpies by 0.08 eV per atom and volumes by 2% on average. Its competing phases and elements may have used any of our builds. Put on one zero, their energies agreed within 0.13 meV per atom in nine of ten, but about one magnetic run in fifty ended in another state."}, "notes": ["A learned potential took the relaxation's first steps, and DFT finished it. No distortion of lower symmetry was looked for, except any that an order of spins or orbitals brings, so the crystal may be unstable against one.", "The hull is built from a list of measured and predicted phases of these elements, in the same method. Most of those were relaxed by a learned potential and then loosely by DFT, which in a few left the potential's cell as it was.", "In our tests the cohesive energies of 22 transition metals missed by 0.4 eV per atom on average, and a compound carries its elements' errors in proportion.", "The states at the Fermi level are averaged over about 0.1 eV.", "A label such as Zr1 counts that element's sites, in the structure's order.", "The formation energy is relative to ω-Zr (lower in r²SCAN than its usual form), ferromagnetic fcc Co (lower in r²SCAN than its usual form) and hcp Ru.", "Our list of phases has no other structure of this formula, so none was compared.", "r²SCAN puts the magnetic metals Cr, Fe and Co too low in energy beside many of their compounds, so one that has been made can seem unstable, most of all where that element is among its competing phases. In our tests, the formation energies of CoSb, Co₂P, Zr₂Co, HfCo₂, FeGe, FeSi and Cr₃Si lay about 0.1 to 0.2 eV per atom above measured ones, but those of Pt's alloys with Cr or Fe (CrPt₃, FePt, FePt₃ and Fe₃Pt) lay about as far below.", "r²SCAN can give a metal moments that are too large, or that the real one lacks, and can choose the wrong order."], "structure": {"cell": {"a": 3.223, "c": 9.71}, "sites": [["Zr", "1a", 0, 0, 0], ["Zr", "2g", 0, 0, 0.3303], ["Co", "2h", 0.5, 0.5, 0.1663], ["Ru", "1d", 0.5, 0.5, 0.5]], "relaxed_in": "r²SCAN", "before_relaxation": {"source": "a calculated one from the Alexandria database", "space_group": "P4/mmm", "cell": {"a": 3.223, "c": 9.679}, "sites": [["Zr", "1a", 0, 0, 0], ["Zr", "2g", 0, 0, 0.3281], ["Co", "2h", 0.5, 0.5, 0.1649], ["Ru", "1d", 0.5, 0.5, 0.5]]}}, "values": {"formation_energy_eV_per_atom": -0.446, "energy_above_hull_meV_per_atom": 6, "cohesive_energy_eV_per_atom": 5.92, "band_gap_eV": 0.0, "states_at_fermi_level_per_eV_per_atom": 0.46, "unenhanced_sommerfeld_coefficient_mJ_per_K2_per_mol_of_atoms": 1.08, "density_g_per_cm3": 8.11, "volume_Å3_per_atom": 16.81, "magnetic_order": "ferromagnetic", "kind_of_order_is_decided_in_this_method": true, "net_moment_μB_per_formula_unit": 2.01, "dimensions_of_bonding": 3, "is_polar": false, "nearest_neighbours_Å": {"Zr–Co": 2.78, "Zr–Ru": 2.81}, "neighbours": {"Zr1": "8 Co at 2.79 Å and 6 Zr (2 at 3.21 and 4 at 3.22 Å)", "Zr2": "4 Co at 2.78 Å, 4 Ru at 2.81 Å and 6 Zr (1 at 3.21, 4 at 3.22 and 1 at 3.30 Å)", "Co": "8 Zr (4 at 2.78 and 4 at 2.79 Å), 5 Co (4 at 3.22 and 1 at 3.23 Å) and 1 Ru at 3.24 Å", "Ru": "8 Zr at 2.81 Å, 4 Ru at 3.22 Å and 2 Co at 3.24 Å"}, "lowest_mixture_of_other_formulas": [{"formula": "ZrCo", "space_group": "Pm-3m", "share_of_atoms": 0.667, "formation_energy_eV_per_atom": -0.318, "structure_is_from": "the Materials Project"}, {"formula": "ZrRu", "space_group": "Pm-3m", "share_of_atoms": 0.333, "formation_energy_eV_per_atom": -0.72, "structure_is_from": "the Materials Project"}], "energy_above_that_mixture_meV_per_atom": 6}, "run_times": {"relaxation_and_ground_state": ["The learned potential PET-OMat, first guess at the structure, which DFT may not use (6 atoms): 12 s on 4 vCPUs (AMD EPYC).", "r²SCAN single point, 15 runs: from 8 s (6 atoms, 100 k-points, spin-polarised) to 41 s (12 atoms, 242 k-points, spin-polarised, light settings) on 4 vCPUs (AMD EPYC), summing to 4.5 min.", "r²SCAN single point, 7 runs (spin-polarised): from 12 s (12 atoms, 216 k-points, light settings) to 79 s (24 atoms, 256 k-points) on 16 vCPUs (AMD EPYC), summing to 3.0 min.", "r²SCAN relaxation, 3 runs (spin-polarised): from 10 s (6 atoms, 384 k-points, 5 steps) to 46 s (24 atoms, 96 k-points, 4 steps) on 16 vCPUs, summing to 74 s.", "r²SCAN single point with band energies (6 atoms, 1,024 k-points, bands at 211 k-points, spin-polarised): 16 s on 16 vCPUs (AMD EPYC).", "Together these used 92 vCPU-minutes."]}}